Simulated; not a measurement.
{"formula": "PbO2", "space_group": "Pbcn", "property": "effective masses", "method": {"name": "HSE06 with spin–orbit coupling and without phonons, as the bare bands' conductivity masses, averaged over each edge's carriers at 300 K", "program": "dft"}, "caution": "Some of these results are doubtful; see the notes after them.", "values": {"electron_mass_mₑ": 0.11, "electron_mass_in_the_lightest_direction_mₑ": 0.1, "electron_mass_in_the_heaviest_direction_mₑ": 0.12, "electron_density_of_states_mass_mₑ": 0.1, "effective_density_of_conduction_states_at_300_K_per_cm3": 8.4e+17, "hole_mass_mₑ": 1.3, "hole_mass_in_the_lightest_direction_mₑ": 0.51, "hole_mass_in_the_heaviest_direction_mₑ": 20, "hole_density_of_states_mass_mₑ": 2.1, "effective_density_of_valence_states_at_300_K_per_cm3": 7.7e+19}, "structure": {"cell": {"a": 5.045, "b": 5.949, "c": 5.478}, "sites": [["Pb", "4c", 0, 0.1791, 0.25], ["O", "8d", 0.2324, 0.0957, 0.5722]], "relaxed_in": "r²SCAN", "starting_structure": "a measured one from the Crystallography Open Database"}, "ground_state": {"method": "r²SCAN", "program": "dft", "energy_above_hull_meV_per_atom": 0, "magnetic_order": "none"}, "notes_on_the_results": {"notes": ["Electrons at 300 K, from the DFT code's levels in HSE06, with spin–orbit coupling. The sums are on a k-mesh of 72,864 points, which is filled where there are carriers. HSE06's levels were found at 52 distinct points, and give a gap of 0.22 eV. The electrons lie in one valley at Γ.", "Over all their valleys, the conductivity mass is 0.10 mₑ along c, 0.10 along a and 0.12 along b, with a harmonic mean of 0.11. The density-of-states mass is 0.10 mₑ, and so the complexity factor is 0.9, which is that mass over the conductivity mass's harmonic mean in all three directions, both unrounded, to the power 3/2. Among the calculated states within 0.1 eV of the edge, the next band lies at least 5.14 eV higher at the same wavevector.", "The least direct gap is only 0.22 eV. Light masses often go nearly as that gap, and then share HSE06's error in it. Their mean at 300 K can be well above the mass at the edge itself.", "Holes at 300 K, from the DFT code's levels in HSE06, with spin–orbit coupling. The sums are on a k-mesh of 1,728 points, which is filled where there are carriers. HSE06's levels were found at 153 distinct points, and give a gap of 0.22 eV. The holes lie in one valley at Γ.", "Over all their valleys, the conductivity mass is 0.51 mₑ along b, 2.62 along a and 19.6 along c, with a harmonic mean of 1.26. The density-of-states mass is 2.11 mₑ, and so the complexity factor is 2.2, which is that mass over the conductivity mass's harmonic mean in all three directions, both unrounded, to the power 3/2. Somewhere among the calculated states within 0.1 eV of the edge, the band meets the next.", "About 3% of the holes lie well away from the edge, where they were counted only on a coarse k-mesh, and as carrying no current.", "The remaining notes are on the crystal's structure and ground state.", "The ground state's bands, in r²SCAN, touch or overlap only slightly, and that functional can close a real gap."], "on_the_method": {"known_error": "We have no test on so narrow a gap, and in our tests on 15 crystals without moments and with gaps over 1 eV, HSE06's electron masses were typically 10% from the measured ones, while holes' are less sure."}}, "run_times": {"this_property": ["HSE06 single point with band energies, 3 runs (12 atoms, 108 k-points, bands at 4 k-points): 59 to 73 s each on 16 vCPUs (AMD EPYC), summing to 3.3 min.", "r²SCAN single point with band energies, 2 runs (12 atoms, 36 k-points, bands at 51 k-points): 7 to 9 s each on 4 vCPUs (AMD EPYC).", "HSE06+SOC single point with band energies, 26 runs (12 atoms, 54 k-points): from 2.0 min (bands at 1 k-point) to 20 min (bands at 15 k-points) on 16 vCPUs, summing to 3.6 h.", "Together these used 58 vCPU-hours."]}}